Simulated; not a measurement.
{"formula": "Nd2Ru3Ge5", "space_group": "Ibam", "property": "Mössbauer parameters", "of": {"nucleus": "99Ru"}, "method": {"name": "r²SCAN", "program": "our DFT code", "known_error": "In our tests its isomer shifts missed 11 measured ones by 0.06 mm/s on average, of a range of 1.9."}, "notes": ["The parameters are for atoms at rest. Velocities are for the γ ray of 89.4 keV. The coupling is eQVzz, for the excited level's tabulated quadrupole moment Q of +231 mb (Stone, IAEA, INDC(NDS)-0833, 2021). A site's number counts its element's sites in the structure's order.", "The isomer shift is against Ru metal, from the density at the nucleus by a straight line that is fitted to the measured shifts of 11 sites. Four of those are complex ions, which we calculated in salts of our own choice. We haven't compared this nucleus's calculated couplings with measured ones. Any hyperfine field from the 4f moments of Nd is left out.", "The remaining notes are on the crystal's structure and ground state.", "Nd is calculated as trivalent, with its 4f electrons held in the core, so their moment and levels are left out. Its PAW file is pslibrary's, regenerated with an added f projector that was set by agreement with VASP."], "caution": "The crystal's structure or ground state is in some doubt; see the notes after the results.", "values": {"sites": {"Ru1": {"isomer_shift_mm_per_s": -0.52, "quadrupole_coupling_mm_per_s": 0.48, "Vzz_1e21_V_per_m2": 6.21, "asymmetry": 0.56, "Vzz_axis": "along b (towards a neighbouring Ge)"}, "Ru2": {"isomer_shift_mm_per_s": -0.42, "quadrupole_coupling_mm_per_s": -0.33, "Vzz_1e21_V_per_m2": -4.25, "asymmetry": 0.59, "Vzz_axis": "towards a neighbouring Ge"}}, "mean_isomer_shift_mm_per_s": -0.46}, "structure": {"cell": {"a": 9.948, "b": 12.468, "c": 5.859}, "sites": [["Nd", "8j", 0.2315, 0.3637, 0], ["Ru", "4a", 0, 0, 0.25], ["Ru", "8j", 0.0937, 0.6456, 0], ["Ge", "4b", 0.5, 0, 0.25], ["Ge", "8g", 0, 0.2104, 0.25], ["Ge", "8j", 0.17, 0.0914, 0]], "relaxed_in": "r²SCAN", "starting_structure": "a calculated one from the Open Quantum Materials Database"}, "ground_state": {"method": "r²SCAN", "program": "our DFT code", "energy_above_hull_meV_per_atom": 0, "magnetic_order_without_4f_moments": "none"}, "notes_on_the_results": {"notes": ["By Löwdin's projections, Ru1's d orbitals hold 7.46 electrons, and dxy + dx²−y² − (dxz + dyz)/2 − dz² is +0.11, with z along the axis of Vzz; Ru2's d orbitals hold 7.53 electrons, and dxy + dx²−y² − (dxz + dyz)/2 − dz² is −0.15, with z along the axis of Vzz. These counts move charge from anions to cations, so they compare only between sites with like neighbours, and to about 0.03 electron. A positive imbalance makes Vzz more positive, but uneven p orbitals, which aren't counted, often outweigh it.", "The remaining notes are on the crystal's structure and ground state.", "Learned potentials relaxed some other structures of this formula and put them higher, and DFT didn't calculate them, so one may still be lower."]}, "run_times": {"this_property": ["Our DFT code, r²SCAN single point with electric field gradients, 2 runs (20 atoms): 21 s (288 k-points) and 40 s (540 k-points) on 16 vCPUs (AMD EPYC).", "Our DFT code, r²SCAN single point (20 atoms, 288 k-points): 21 s on 16 vCPUs (AMD EPYC).", "Together these used 22 vCPU-minutes."]}}